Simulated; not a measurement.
{"formula": "Rb4YNp3S8", "space_group": "R-3m", "property": "Mössbauer parameters", "of": {"nucleus": "237Np"}, "method": {"name": "r²SCAN+rVV10", "program": "dft", "known_error": "In our tests its isomer shifts missed 6 measured ones by 6 mm/s on average, of a range of 92."}, "notes": ["The parameters are for atoms at rest. They are calculated with harder PAW data than usual. Velocities are for the γ ray of 59.54 keV. The coupling is eQVzz, for the ground level's tabulated quadrupole moment Q of +3886 mb (Stone, IAEA, INDC(NDS)-0833, 2021).", "The isomer shift is against NpAl₂, from the density at the nucleus by a straight line that is fitted to the measured shifts of 6 sites. So few sites, of which only one is in a metal, make the known error itself unsure. The one of Np(VI) was missed by 16 mm/s when it was left out of the fit. We haven't compared this nucleus's calculated couplings with measured ones.", "Spin–orbit coupling is left out, which can move the gradients at and beside Np. In our tests it moved some heavy elements' by next to nothing, and Bi's in Bi₂Se₃ by over half.", "The gradients are those of the magnetic state, whose order, uneven filling of the orbitals or slight distortion can give a site a gradient or an asymmetry that the structure's symmetry forbids.", "The remaining notes are on the crystal's structure and ground state.", "A partly filled 5f shell has several states in r²SCAN, and a calculation can end in one that is up to 0.1 eV per atom above the lowest, with another gap and another ranking of the magnetic orders.", "The ground state's moments on neptunium are the spins alone, without the orbital moments that spin–orbit coupling brings. The real moments on neptunium, and their order, may be quite different, or they may vanish.", "r²SCAN puts the filled 5f levels of neptunium too high and the empty ones too low, so the real gap may be much wider than r²SCAN's.", "The ground state's two gaps alone don't show whether spin–orbit coupling has inverted the bands.", "With spin–orbit coupling a gap in r²SCAN+rVV10 is usually too narrow, unless the bands are inverted, so it needn't be nearer the real one than the gap without.", "r²SCAN+rVV10 can choose the wrong magnetic order, or give one to a crystal that really has none."], "caution": "The crystal's structure or ground state is in some doubt; see the notes after the results.", "values": {"sites": {"Np": {"isomer_shift_mm_per_s": 22, "quadrupole_coupling_mm_per_s": null}}}, "structure": {"cell": {"a": 8.287, "c": 22.776}, "sites": [["Rb", "3a", 0, 0, 0], ["Rb", "9e", 0.5, 0, 0], ["Y", "3b", 0, 0, 0.5], ["Np", "9d", 0.5, 0, 0.5], ["S", "6c", 0, 0, 0.2322], ["S", "18h", 0.1637, 0.8363, 0.5652]], "relaxed_in": "r²SCAN+rVV10", "starting_structure": "a calculated one from the Alexandria database"}, "ground_state": {"method": "r²SCAN+rVV10", "program": "dft", "energy_above_hull_meV_per_atom": 0, "magnetic_order": "ferromagnetic", "kind_of_order_is_decided_in_this_method": false}, "notes_on_the_results": {"notes": ["At Np the calculation gives a quadrupole coupling eQVzz of +34.18 mm/s, from Vzz = +17.5 at 65° to its shortest bond (to S) and η = 0.10, with Vzz in 10²¹ V/m².", "No quadrupole coupling is given as a value, since the f shell may be partly filled, and this calculation can't be relied on for which of its orbitals are filled.", "No hyperfine field is given, since at Np it usually comes mostly from the 5f electrons' orbital moment, which needs spin–orbit coupling.", "The remaining notes are on the crystal's structure and ground state.", "The magnetic order is undecided, since the lowest states are too close to rank with confidence.", "The gap depends on the order: in r²SCAN+rVV10 and on the same k-points, another state, with opposed spins and no net moment, has a gap that is 0.14 eV wider."]}, "run_times": {"this_property": ["r²SCAN+rVV10 single point with electric field gradients (16 atoms, 98 k-points, spin-polarised, 800 eV cutoff): 3.6 min on 16 vCPUs (Intel Xeon)."]}}